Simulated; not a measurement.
{"formula": "Sr2InSbTe5", "space_group": "Cmc2_1", "property": "spin–orbit splittings at the band edges", "method": {"name": "r²SCAN with spin–orbit coupling", "program": "dft", "known_error": "In our tests on 11 semiconductors with no atom heavier than tellurium, r²SCAN's split-off energies were typically 5% under the measured ones (in Carrier and Wei, arXiv:cond-mat/0403409), while its gaps are usually too narrow, and its spin splittings have had only one test against measurement (Sakano et al., arXiv:1205.3005)."}, "notes": ["The bands, and so the gap, were made self-consistent with spin–orbit coupling, with no atom moved.", "Coordinates of k are in the reciprocal axes of the conventional cell.", "The remaining notes are on the crystal's structure and ground state.", "Without spin–orbit coupling, a narrow gap in r²SCAN+rVV10 of a compound of Sb, Te, Hg or Tl can be too wide as well as too narrow."], "structure": {"cell": {"a": 4.462, "b": 19.882, "c": 13.772}, "sites": [["Sr", "4a", 0, 0.1114, 0], ["Sr", "4a", 0, 0.1277, 0.3703], ["In", "4a", 0, 0.4361, 0.2382], ["Sb", "4a", 0, 0.216, 0.6605], ["Te", "4a", 0, 0.048, 0.6178], ["Te", "4a", 0, 0.2799, 0.0119], ["Te", "4a", 0, 0.3056, 0.3228], ["Te", "4a", 0, 0.3594, 0.6824], ["Te", "4a", 0, 0.4959, 0.9115]], "relaxed_in": "r²SCAN+rVV10", "starting_structure": "a calculated one from the Alexandria database"}, "values": {"r²SCAN_gap_without_the_coupling_eV": 0.93, "r²SCAN_gap_with_the_coupling_eV": 0.85, "valence_top_at": "near k = (0.24, 1, 0)", "conduction_bottom_at": "near k = (0.01, 0, 0)", "valence_spin_splitting_meV": 67, "conduction_spin_splitting_meV": 14, "conduction_spin_splitting_coefficient_α_eV_Å": 0.7}, "ground_state": {"method": "r²SCAN+rVV10", "program": "dft", "energy_above_hull_meV_per_atom": 17, "magnetic_order": "none"}, "notes_on_the_results": {"notes": ["Without the coupling, neither edge is a threefold level that lies clear of the other bands, so no split-off energy is given.", "Spins at the valence edge: the band's two branches lie 67 meV apart, with their spins along [0 1 0]. The edge is a valley away from the k-points at which time reversal makes them meet, so it has no linear coefficient. Of such points the band comes nearest to the edge at Γ, 213 meV lower, near which its branches part by 2αk, with α of 0.16 eV Å along [0 1 0] and next to nothing across it.", "Spins at the conduction edge: the band's two branches lie 14 meV apart. The edge lies 0.010 Å⁻¹ from Γ, where time reversal makes them meet, and 3.9 meV lower than the band there. Near Γ they part by 2αk, with a linear coefficient α of 0.70 eV Å along [1 0 0], 0.18 along [0 1 0], and next to nothing at right angles to both. The spins keep mostly to one axis, along [0 1 0]. Their component along it makes up 93% of their squared length, with each direction of k weighted by its splitting squared. Rashba's pattern makes up 76% of the spins' squared length, with the same weights."]}, "run_times": {"this_property": ["r²SCAN single point, 2 runs (18 atoms): 26 s (20 k-points) and 59 s (80 k-points) on 4 vCPUs (AMD EPYC).", "r²SCAN single point with band energies, 3 runs (18 atoms, 80 k-points): from 21 s (bands at 11 k-points) to 42 s (bands at 66 k-points) on 16 vCPUs (AMD EPYC), summing to 90 s.", "r²SCAN+SOC single point with band energies (18 atoms, 24 k-points, with a search for the band edges over many further k-points): 2.9 min on 16 vCPUs (AMD EPYC).", "Together these used 77 vCPU-minutes."]}}